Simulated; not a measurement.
{"formula": "CuCr(PO4)2", "space_group": "P2_1/m", "property": "magnetic ground state among collinear orders", "method": {"name": "r²SCAN+U (U = 1 eV on Cr)", "program": "dft", "known_error": "On oxides and halides with a U in our tests, it told rightly whether a magnet has a net moment or is an antiferromagnet in 158 of 184, missed measured ordered moments by 0.3 μB on average, and gave an order to 10 of 11 that really have none. Its competing phases and elements may have used one too. Put on one zero, their energies agreed within 0.13 meV per atom in nine of ten, but about one magnetic run in fifty ended in another state."}, "notes": ["The moments are spins alone, and a site's is that within a sphere whose radius is about 0.4 of its atom's shortest bond.", "A label such as O2 counts that element's sites, in the structure's order.", "r²SCAN binds monovalent Cu in oxides too weakly against divalent Cu and the metal, by about 0.1 eV for each Cu atom in our test against measurement. So it makes Cu₂O unstable against CuO and Cu, though the real one is stable."], "caution": "Some of these results are doubtful; see the notes after them.", "values": {"magnetic_order": "antiferromagnetic", "kind_of_order_is_decided_in_this_method": true, "net_moment_μB_per_formula_unit": 0.0, "site_moments_μB": {"Cu": [0.94, -0.94], "Cr": [2.2, -2.2], "O2": [0.11, -0.11], "O3": [0.04, -0.04], "O4": [0.05, -0.05], "O5": [0.09, -0.09], "O6": [0.1, -0.1]}, "list_of_orders": [{"order": "the ground state's order (spins opposed in all of the Cr–Cu pairs at 3.66 Å, all at 3.81 Å, all at 5.11 Å and none at 5.15 Å)", "energy_meV_per_magnetic_atom": -69}, {"order": "Cr opposed to Cu (spins opposed in all of the Cr–Cu pairs at 3.66 Å, all at 3.81 Å, all at 5.11 Å and all at 5.15 Å)", "energy_meV_per_magnetic_atom": -68}, {"order": "spins opposed in all of the Cr–Cu pairs at 3.66 Å, all at 3.81 Å, none at 5.11 Å and none at 5.15 Å", "energy_meV_per_magnetic_atom": -58}, {"order": "spins opposed in all of the Cr–Cu pairs at 3.66 Å, all at 3.81 Å, none at 5.11 Å and all at 5.15 Å", "energy_meV_per_magnetic_atom": -56}, {"order": "parallel spins (0.7 μB on Cu)", "energy_meV_per_magnetic_atom": 0}]}, "structure": {"cell": {"a": 4.685, "b": 5.635, "c": 9.642, "beta": 90.91}, "sites": [["Cu", "2e", 0.0656, 0.25, 0.2275], ["Cr", "2e", 0.4437, 0.25, 0.7292], ["P", "2e", 0.6113, 0.25, 0.4119], ["P", "2e", 0.881, 0.25, 0.9124], ["O", "2e", 0.197, 0.25, 0.8846], ["O", "2e", 0.2903, 0.25, 0.3916], ["O", "2e", 0.68, 0.25, 0.5664], ["O", "2e", 0.8244, 0.25, 0.0656], ["O", "4f", 0.2815, 0.5409, 0.1641], ["O", "4f", 0.2413, 0.5353, 0.6618]], "relaxed_in": "r²SCAN+U (U = 1 eV on Cr)", "starting_structure": "a calculated one from the Alexandria database"}, "ground_state": {"method": "r²SCAN+U", "program": "dft", "energy_above_hull_meV_per_atom": 53}, "notes_on_the_results": {"notes": ["By their coarse meshes of k-points, the list's energies can be several meV off.", "The crystal's relaxation moved far from the starting structure.", "Spins are opposed in all of the Cr–Cu pairs at 3.66 Å and in all at 3.72 Å.", "This is the lowest state found from 43 collinear starts. The list's distances and energies, per Cu or Cr atom, are from rougher runs with fewer k-points, on one structure close to the final one. With the two compared states relaxed and with the full k-points, this state lies 53 meV per Cu or Cr atom below parallel spins. The list leaves out further states, from −36 up.", "The electrons with a U may settle in several states, and this is the lowest that a search found in this cell.", "The crystal has moments on Cu, which has no U, and in our tests on such compounds so narrow a gap in r²SCAN+U was typically a seventh of HSE06's."]}}